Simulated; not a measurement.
{"formula": "C12H13N3O6", "space_group": "P2_1", "property": "effective masses", "method": {"name": "r²SCAN+rVV10 without spin–orbit coupling or phonons, as the bare bands' conductivity masses, averaged over each edge's carriers at 300 K", "program": "The DFT code and BoltzTraP2 26.3.1"}, "notes": ["A carrier's mass is the harmonic mean over directions.", "The distance to the next band is the least at one k-point, among the states within 0.1 eV of the edge.", "A density-of-states mass gives the effective density of states at 300 K, and can lie under the conductivity mass where a band isn't parabolic.", "Values are capped at 50 mₑ. A heavier mass is only rough, and the interpolation's noise can make it far too light.", "Coordinates of k are in the reciprocal axes of the conventional cell.", "The remaining notes are on the crystal's structure and ground state.", "In a crystal of molecules, the gap in r²SCAN+rVV10 was typically 35 to 45% narrower than by G₀W₀ in our tests."], "values": {"electron_mass_mₑ": 15, "electron_masses_by_direction_mₑ": {"along b": 7.0, "along a": 20, "normal to the ab plane": "over 50"}, "electron_density_of_states_mass_mₑ": 9.0, "effective_density_of_conduction_states_at_300_K_per_cm3": 6.7e+20, "conduction_bottom_at": "zone-boundary point k = (0.5, 0, 0)", "distance_to_the_next_conduction_band_eV": 0.0, "hole_mass_mₑ": 9.4, "hole_masses_by_direction_mₑ": {"along a": 4.3, "along b": 12, "normal to the ab plane": "over 50"}, "hole_density_of_states_mass_mₑ": 7.2, "effective_density_of_valence_states_at_300_K_per_cm3": 4.9e+20, "valence_top_at": "Γ", "distance_to_the_next_valence_band_eV": 0.0}, "structure": {"cell": {"a": 5.747, "b": 9.865, "c": 10.803, "beta": 103.01}, "sites": [["C", "2a", 0.0408, 0, 0.0207], ["C", "2a", 0.0406, 0.7427, 0.6681], ["C", "2a", 0.0816, 0.6562, 0.1953], ["C", "2a", 0.1465, 0.1744, 0.8858], ["C", "2a", 0.1789, 0.4817, 0.0653], ["C", "2a", 0.1747, 0.931, 0.5349], ["C", "2a", 0.2011, 0.0957, 0.9969], ["C", "2a", 0.2555, 0.2766, 0.8262], ["C", "2a", 0.2316, 0.797, 0.6053], ["C", "2a", 0.2457, 0.5599, 0.1739], ["C", "2a", 0.295, 0.772, 0.397], ["C", "2a", 0.3233, 0.9215, 0.4335], ["H", "2a", -0.0136, 0.9334, 0.4852], ["H", "2a", 0.0245, 0.8118, 0.7454], ["H", "2a", 0.0857, 0.9417, 0.1076], ["H", "2a", 0.0958, 0.6437, 0.71], ["H", "2a", 0.1883, 0.1217, 0.5644], ["H", "2a", 0.2541, 0.3132, 0.4454], ["H", "2a", 0.2591, 0.9878, 0.3525], ["H", "2a", 0.3015, 0.4058, 0.0452], ["H", "2a", 0.4303, 0.321, 0.8557], ["H", "2a", 0.4178, 0.5464, 0.2394], ["H", "2a", 0.4009, 0.8054, 0.6763], ["H", "2a", 0.3928, 0.541, 0.524], ["H", "2a", 0.4535, 0.7315, 0.3702], ["O", "2a", 0.1819, 0.2247, 0.4194], ["O", "2a", 0.2327, 0.0416, 0.6181], ["O", "2a", 0.2614, 0.7021, 0.5076], ["O", "2a", 0.4325, 0.4459, 0.5129], ["O", "2a", 0.4668, 0.0483, 0.1864], ["O", "2a", 0.4491, 0.7119, 0.9302], ["N", "2a", 0.1083, 0.3197, 0.7214], ["N", "2a", 0.096, 0.7484, 0.2911], ["N", "2a", 0.4207, 0.1194, 0.0904]], "relaxed_in": "r²SCAN+rVV10", "starting_structure": "a measured one from the Crystallography Open Database"}, "ground_state": {"method": "r²SCAN+rVV10", "program": "dft", "energy_above_hull_meV_per_atom": 354, "magnetic_order": "none"}, "notes_on_the_results": {"notes": ["Electrons, whose edge lies at the zone-boundary point k = (0.5, 0, 0): 7.00 mₑ along b, 20.3 along a and 140 normal to the ab plane, with a harmonic mean of 15.1. Their density-of-states mass, with all bands and valleys, is 8.97 mₑ. At the edge's own wavevector, the next band lies 0.16 eV higher. Among the states within 0.1 eV of the edge, that vertical distance falls to zero.", "Holes, whose edge lies at Γ: 4.34 mₑ along a, 12.5 along b and 130 normal to the ab plane, with a harmonic mean of 9.41. Their density-of-states mass, with all bands and valleys, is 7.25 mₑ. At the edge's own wavevector, the next band lies 0.09 eV lower. Among the states within 0.1 eV of the edge, that vertical distance falls to zero.", "The remaining notes are on the crystal's structure and ground state.", "Its volume ends 7% smaller than in the measured structure from which it began. The calculation leaves out thermal and zero-point expansion."], "on_the_method": {"known_error": "We have no test on crystals of molecules or on bands as narrow as its electrons' and holes', whose masses depend strongly on the functional, and whose real carriers often hop as small polarons."}}, "run_times": {"this_property": ["r²SCAN+rVV10 single point with band energies, 5 runs (68 atoms, 16 k-points): from 14 s (bands at 18 k-points) to 1.9 min (bands at 320 k-points) on 16 vCPUs, summing to 5.5 min.", "BoltzTraP2, band interpolation and Boltzmann transport (68 atoms, 6 bands, 212 irreducible k-points): 3 s on 4 vCPUs (AMD EPYC).", "Together these used 87 vCPU-minutes."]}}